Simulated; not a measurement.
{"formula": "CrTa2Se6", "space_group": "C2/m", "property": "surface energy and work function", "of": {"face": "(2 0 -1)", "termination": "3 Se, with CrTa2 at 1.57 Å beneath it as cut"}, "method": {"name": "r²SCAN+rVV10 on a slab", "program": "dft", "known_error": "In our r²SCAN tests on four faces of Fe and Ni, work functions were 0.25 to 1.0 eV too low, and Fe's mean surface energy matched measurement; other magnets' are untested."}, "notes": ["The slab was started in the crystal's magnetic order, and no other was tried at the face.", "The surface stress is rough: in our test on one face of a metal, it went from 0.8 to 1.9 N/m with the mesh and the thickness.", "Layers, chains or molecules can stay where the learned potential left them, with forces under the limit, so the outer atoms' moves are unsure.", "The moments are sizes, for each element's outermost atoms, however deep those lie. Each is within a sphere whose radius is about 0.4 of its atom's shortest bond, so a change in that bond at the face changes the value by that alone.", "The cut breaks no bond between nearest neighbours.", "The slab is bare and stoichiometric. A learned potential (PET-OMat) chose its cut and starting positions, from which r²SCAN+rVV10 relaxed it. A reconstruction may have been missed, and no other thickness was tried.", "The values leave out spin–orbit coupling.", "The remaining notes are on the crystal's structure and ground state.", "Without a U, r²SCAN+rVV10 can turn an insulating sulfide or selenide with moments into a metal, as r²SCAN did GaV₄S₈ in our tests, though most such metals had no gap in HSE06 either.", "r²SCAN+rVV10 can give a metal moments that are too large, or that the real one lacks, and can choose the wrong order."], "caution": "The crystal's structure or ground state is in some doubt; see the notes after the results.", "values": {"surface_energy_J_per_m2": 0.17, "cleavage_energy_meV_per_A2": 21.4, "work_function_eV": 4.99, "tensile_surface_stress_averaged_over_directions_N_per_m": 0.0, "outer_atoms_move_out_from_slab_middle_A": {"Se": 0.0}, "moment_within_spheres_of_topmost_atoms_μB": {"Cr": 2.71}, "their_moment_within_spheres_in_the_crystal_μB": {"Cr": 2.71}}, "structure": {"cell": {"a": 16.171, "b": 3.521, "c": 7.575, "beta": 108.74}, "sites": [["Cr", "2a", 0, 0, 0], ["Ta", "4i", 0.341, 0, 0.6736], ["Se", "4i", 0.1646, 0, 0.082], ["Se", "4i", 0.1677, 0, 0.5831], ["Se", "4i", 0.4962, 0, 0.2376]], "relaxed_in": "r²SCAN+rVV10", "starting_structure": "a calculated one from the Alexandria database", "slab": {"atoms": 18, "thickness_A": 12.7, "surface_cell": {"a": 3.52, "b": 9.3, "gamma": 79.1}}}, "ground_state": {"method": "r²SCAN+rVV10", "program": "dft", "energy_above_hull_meV_per_atom": 10, "magnetic_order": "ferromagnetic", "kind_of_order_is_decided_in_this_method": false}, "notes_on_the_results": {"notes": ["The remaining notes are on the crystal's structure and ground state.", "The magnetic order is undecided, since the lowest states are too close to rank with confidence."]}, "run_times": {"this_property": ["The learned potential PET-OMat, first guess at the structure, which DFT may not use (9 atoms): 7 s on 4 vCPUs (Intel Xeon).", "The learned potential PET-OMat, screening and relaxations of candidate slabs, 3 runs (at most 96 atoms): from 40 s (1 face) to 2.5 min (16 faces) on 16 vCPUs, summing to 4.1 min.", "r²SCAN+rVV10 relaxation in a fixed cell, 3 runs (spin-polarised, cell with vacuum): from 57 s (18 atoms, 44 k-points, 4 steps) to 2.5 min (27 atoms, 33 k-points, 6 steps) on 16 vCPUs (AMD EPYC), summing to 5.1 min.", "r²SCAN+rVV10 single point, 6 runs (spin-polarised): from 64 s (18 atoms, 96 k-points, cell with vacuum) to 2.5 min (27 atoms, 64 k-points, cell with vacuum) on 16 vCPUs (AMD EPYC), summing to 9.3 min.", "Together these used 5.0 vCPU-hours.", "These runs were for 3 cuts of its faces together."]}}